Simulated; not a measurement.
{"formula": "BaZr(BO3)2", "space_group": "R-3c", "property": "electric field gradients and quadrupole couplings", "method": {"name": "r²SCAN", "program": "dft", "known_error": "In our tests on 74 crystals, 83 quadrupole couplings of various elements lay typically 10% from the measured ones, and within 25% four times in five, though small ones can be far off."}, "notes": ["The gradients are for atoms at rest. Vzz is the tensor's principal value of largest size. A coupling is the size of eQVzz/h, for the isotope's tabulated quadrupole moment Q (Stone, IAEA, INDC(NDS)-0833, 2021).", "The remaining notes are on the crystal's structure and ground state.", "The gap in r²SCAN is typically 20 to 30% too narrow, by our tests."], "caution": "Some of these results are doubtful; see the notes after them.", "values": {"sites": {"Ba": {"Vzz_1e21_V_per_m2": 1.28, "asymmetry": 0.0, "isotope": "137Ba", "quadrupole_coupling_size_MHz": 7.31, "highest_NQR_line_MHz": 3.66}, "Zr": {"Vzz_1e21_V_per_m2": -0.71, "asymmetry": 0.0, "isotope": "91Zr", "quadrupole_coupling_size_MHz": 3.04, "highest_NQR_line_MHz": 0.911}, "B": {"Vzz_1e21_V_per_m2": 2.71, "asymmetry": 0.0, "Vzz_axis": "along c", "isotope": "11B", "quadrupole_coupling_size_MHz": 2.66, "highest_NQR_line_MHz": 1.33}, "O": {"Vzz_1e21_V_per_m2": -5.38, "asymmetry": 0.93, "isotope": "17O", "quadrupole_coupling_size_MHz": 3.33, "highest_NQR_line_MHz": 0.892}}}, "structure": {"cell": {"a": 5.173, "c": 34.043}, "sites": [["Ba", "6a", 0, 0, 0.25], ["Zr", "6b", 0, 0, 0], ["B", "12c", 0, 0, 0.1309], ["O", "36f", 0.0347, 0.459, 0.2968]], "relaxed_in": "r²SCAN", "starting_structure": "a measured one from the Crystallography Open Database"}, "ground_state": {"method": "r²SCAN", "program": "dft", "energy_above_hull_meV_per_atom": 0, "magnetic_order": "none"}, "notes_on_the_results": {"notes": ["By Löwdin's projections, B's p orbital along the axis of Vzz holds 0.53 electrons, and the two across it 0.64 each on average. These counts move charge from anions to cations, so they compare only between sites with like neighbours, and to about 0.03 electron. So small an imbalance says little about the gradient.", "Where the asymmetry is near 1, Vzz's sign and axis say little."]}, "run_times": {"this_property": ["r²SCAN single point with electric field gradients (20 atoms, 196 k-points): 11 s on 4 vCPUs (AMD EPYC).", "r²SCAN single point (20 atoms, 196 k-points): 10 s on 4 vCPUs (AMD EPYC).", "Together these used 84 vCPU-seconds."]}}